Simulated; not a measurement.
{"formula": "ZnInGaO4", "space_group": "R3m", "property": "a dopant's or impurity's charge states, levels and formation energy", "of": {"defect": "Al on In's site"}, "series": ["Guests on In's site in ZnInGaO4 (R3m)", "Al on In's site in different crystals"], "results": {"r²SCAN": {"method": {"name": "r²SCAN supercell at one k-point, searched from several starting structures in PBEsol, corrected for its size, and set against HSE06's band edges", "program": "VASP 6.6.1 for the supercells and the alignment of the band edges, and our DFT code for the host's permittivities, gap in HSE06 and competing phases, with our own scripts for the search, the relaxations and the size correction", "known_error": "As it's run here, against 16 measured levels of s and p elements on a site (12 in Si or Ge), this method was 0.09 eV off on average, or 7% of the gap (34% at worst), where guessing mid-gap is 31% off. That passed our mark. It gave no value for 2 more. The tests of the method as it's run here weren't blind: the calculation, and our rules for which values count, were refined after results on those cases had been seen, though nothing was fitted to them. Formation energies were checked only for 8 interstitial 3d metals in Si, and were 0.43 eV (16%) from measured ones on average, and mostly too low.", "formation_energies": "They are VASP's, and aren't shifted to our DFT code's, since no repeat in that code gave one. Only one of the host's elements is set by our DFT code's formation energy of the host. VASP's PAW files here are lighter, and on 247 binary compounds such files' formation energies differed from our DFT code's by 2% on average, but by up to 0.6 eV an ion in oxides."}, "values": {"stable_charges": null, "transition_levels": null, "formation_energy_with_fermi_level_at_valence_band_top_eV": null, "formation_energy_with_fermi_level_in_mid_gap_eV": null}}, "HSE06": {"method": {"name": "HSE06 supercell at one k-point, with the atoms relaxed from where r²SCAN left them after a search in PBEsol, and corrected for its size", "program": "Our DFT code, after the semilocal runs in VASP 6.6.1, with our own scripts for the search, the relaxations and the size correction", "known_error": "As it's run here, against 18 measured levels of s and p elements on a site (13 in Si or Ge), this method was 0.08 eV off on average, or 9% of the gap (36% at worst), and mostly too high, where guessing mid-gap is 32% off. That passed our mark. The tests of the method as it's run here weren't blind: the calculation, and our rules for which values count, were refined after results on those cases had been seen, though nothing was fitted to them."}, "values": {"stable_charges": null, "transition_levels": null}}, "DD-RSH-CAM": {"method": {"name": "DD-RSH-CAM supercell at one k-point, with the atoms relaxed from where r²SCAN left them after a search in PBEsol, and corrected for its size", "program": "Our DFT code, after the semilocal runs in VASP 6.6.1, with our own scripts for the search, the relaxations and the size correction", "known_error": "As it's run here, against 16 measured levels of s and p elements on a site (13 in Si or Ge), this method was 0.10 eV off on average, or 10% of the gap (42% at worst), and mostly too high, where guessing mid-gap is 31% off. That passed our mark. It gave no value for 2 more. The tests of the method as it's run here weren't blind: the calculation, and our rules for which values count, were refined after results on those cases had been seen, though nothing was fitted to them."}, "values": {"stable_charges": null, "transition_levels": null}}}, "agreement": "No functional gave this defect settled charges or levels, so there are none to compare.", "explaining_quantities": {"about": "These are for the first supercell, and the charges that came out stable, except those whose energy is only an estimate. Each functional relaxes from the last one's structure, and stops once it's predicted to gain under 8 meV more (16 in r²SCAN, after its first step), so distances may be a few hundredths of an Å off its own minimum, or still the last one's. One k-point can split bonds that should be equal, by as much as 6% for a soft centre in a narrow gap, and so a splitting of that size doesn't show a real distortion. A guest's move off its site may be false too. Orbitals are Kohn–Sham ones at the supercell's one k-point, which misses the band edges, and count from that functional's own valence-band top with no correction for the cell's charge, so they aren't transition levels. The nearest atoms needn't all be bonded.", "host_band_edges_on_r²SCAN's_structure_with_the_mean_potentials_aligned": {"r²SCAN": {"valence_band_top_eV": 0.0, "conduction_band_bottom_eV": 1.76}, "HSE06": {"valence_band_top_eV": -0.96, "conduction_band_bottom_eV": 2.07}}, "r²SCAN": {"moments_and_shares": "within VASP's atomic spheres", "nearest_atoms_of_the_replaced_atom_Å": {"O": [2.18, 2.19, 2.19, 2.19, 2.19, 2.19]}, "by_charge": {"0": {"is_settled": false, "nearest_atoms_Å": {"O": [1.97, 1.98, 1.99, 1.99, 1.99, 2.01]}, "guest_off_its_site_Å": 0.02, "largest_move_of_a_host_atom_Å": 0.22, "the_cell's_moment_μB": 0, "highest_filled_orbital": {"eV": -0.16, "percent_on_the_guest": 0}, "lowest_empty_orbital": {"eV": 2.69, "percent_on_the_guest": 1}}}}, "HSE06": {"moments_and_shares": "Hirshfeld's and Voronoi's, in our DFT code", "nearest_atoms_of_the_replaced_atom_Å": {"O": [2.18, 2.18, 2.18, 2.18, 2.19, 2.19]}, "by_charge": {"+2": {"is_settled": false, "nearest_atoms_Å": {"O": [1.83, 1.86, 1.87, 1.96, 2.01, 2.04]}, "guest_off_its_site_Å": 0.29, "largest_move_of_a_host_atom_Å": 0.8, "the_cell's_moment_μB": 0, "highest_filled_orbital": {"eV": -0.17, "percent_on_the_guest": 0}, "lowest_empty_orbital": {"eV": 3.89, "percent_on_the_guest": 0}}, "0": {"is_settled": false, "nearest_atoms_Å": {"O": [1.99, 1.99, 2.0, 2.0, 2.0, 2.02]}, "guest_off_its_site_Å": 0.01, "largest_move_of_a_host_atom_Å": 0.21, "the_cell's_moment_μB": 0, "highest_filled_orbital": {"eV": -0.13, "percent_on_the_guest": 0}, "lowest_empty_orbital": {"eV": 4.01, "percent_on_the_guest": 1}}}}, "DD-RSH-CAM": {"moments_and_shares": "Hirshfeld's and Voronoi's, in our DFT code", "nearest_atoms_of_the_replaced_atom_Å": {"O": [2.18, 2.18, 2.18, 2.18, 2.19, 2.19]}, "by_charge": {"+2": {"is_settled": false, "nearest_atoms_Å": {"O": [1.82, 1.84, 1.85, 1.94, 2.02, 2.05]}, "guest_off_its_site_Å": 0.29, "largest_move_of_a_host_atom_Å": 0.82, "the_cell's_moment_μB": 0, "highest_filled_orbital": {"eV": -0.1, "percent_on_the_guest": 0}, "lowest_empty_orbital": {"eV": 5.4, "percent_on_the_guest": 0}}, "0": {"is_settled": false, "nearest_atoms_Å": {"O": [1.98, 1.98, 1.99, 2.0, 2.0, 2.02]}, "guest_off_its_site_Å": 0.01, "largest_move_of_a_host_atom_Å": 0.21, "the_cell's_moment_μB": 0, "highest_filled_orbital": {"eV": -0.04, "percent_on_the_guest": 0}, "lowest_empty_orbital": {"eV": 5.48, "percent_on_the_guest": 1}}}}}, "structure": {"host": {"relaxed_in": "r²SCAN", "relaxed_by": "our DFT code", "cell": {"a": 3.311, "c": 25.765}, "sites": [["Zn", "3a", 0, 0, 0], ["In", "3a", 0, 0, 0.2157], ["Ga", "3a", 0, 0, 0.4317], ["O", "3a", 0, 0, 0.0977], ["O", "3a", 0, 0, 0.3553], ["O", "3a", 0, 0, 0.5074], ["O", "3a", 0, 0, 0.9235]], "starting_structure": "a calculated one from the Materials Project"}, "defect_in_r²SCAN": {"supercell_vectors_Å": [[-4.966, -8.601, 0.0], [4.966, -8.601, 0.0], [-1.655, -4.779, 8.588]], "the_16_nearest_atoms_from_the_guest_by_charge_Å": {"0, not settled": [["O", 1.48, 0.85, 1.0], ["O", 0.01, -1.7, 1.0], ["O", -1.48, 0.85, 1.02], ["O", 0.0, 1.7, -1.03], ["O", -1.47, -0.85, -1.03], ["O", 1.49, -0.86, -1.04], ["O", 0.0, 0.0, -3.18], ["In", -1.63, 2.82, 0.0], ["In", -3.26, 0.0, 0.0], ["In", -1.63, -2.83, 0.0], ["In", 1.64, 2.82, 0.0], ["In", 1.64, -2.83, -0.01], ["In", 3.27, 0.0, -0.01], ["Zn", 1.63, 0.94, 2.97], ["Zn", 0.0, -1.88, 2.97], ["Zn", -1.61, 0.93, 2.99]]}}}, "notes": {"on all the methods": ["Charges from +2 to −2 were calculated, in a supercell of 63 atoms whose images lie 9.9 Å apart. There, at one mean-value k-point, away from Γ, VASP relaxed 23 defect structures with PBEsol, and then, with r²SCAN, the best at each charge that the defect held. A relaxation stops, often at its first step in the second functional, once it is predicted to gain under 4 meV more in the first or 8 meV in the second (16 after its first step), and that gain is counted. One that runs out of steps may have up to 50 meV left. The size correction (after Kumagai and Oba) uses a static permittivity of 9.4 to 13.0 by axis.", "An electron that might trap itself beside it wasn't sought.", "Only the nearest neighbours are listed, so longer bonds may be left out.", "Every value leaves out spin–orbit coupling, which in r²SCAN narrows the host's gap by 0.02 eV (1%).", "The host was relaxed with its symmetry kept. On a coarser k-mesh that both codes took, VASP's gap with the supercell's PAW files differs from our DFT code's in HSE06 by −0.051 eV (−1.7%), and in DD-RSH-CAM by −0.065 eV (−1.5%). The conduction-band bottom is set by our DFT code's gap, so depths below it from VASP's cells would change by as much against VASP's own.", "DD-RSH-CAM's share of exact exchange comes from the electronic permittivity in r²SCAN, and wasn't made self-consistent. Fitted to the screening in the random-phase approximation on r²SCAN's bands, its inverse range is 1.45 Å⁻¹.", "The search can miss a lower structure. In the quickest 59 settled defects of a random sample, twelve further random starting structures at each charge that they held lowered the least energy at some Fermi level by over 0.1 eV in 8, in r²SCAN's first supercell, and by up to 1.3 eV (26% of that gap). This record's search had no such random structures.", "To scale any error here, 0.1 eV is 3.3% of this crystal's gap in HSE06. The tests and other runs of ours that the methods' notes cite mostly used earlier builds of the programs."], "on r²SCAN": ["The band edges are HSE06's, by our DFT code, 3.0 eV apart, with the top placed by VASP. Aligned by the mean electrostatic potential, HSE06's valence-band top lies 0.96 eV below r²SCAN's, and its conduction-band bottom 0.32 eV above r²SCAN's, whose gap is 1.76 eV with the supercell's settings. Unless it is said below, a deep level stays put while those edges move, so its depth changes by that edge's shift.", "The defect's levels aren't settled, since the search for a trapped hole found, as its lowest, one that has at most a quarter of its orbital on any one atom, and whose depth this method can't give.", "What follows is what came out all the same, and none of it is settled. The states that are counted give no level in the gap.", "At a charge of 0, it has 6 O at 1.97 to 2.01 Å, where In had 6 O at 2.19 Å.", "At a charge of +2 it can rearrange, but the best such structure that was found misses being stable by 0.02 eV where it comes nearest: it has 6 O at 1.83 to 2.01 Å, where In had 6 O at 2.19 Å, and lies 0.3 Å off the site, and 2 O atoms have moved 0.6 to 0.8 Å towards the defect's site.", "Formation energy, not settled: 0.93 eV with the Fermi level in mid-gap (0.93 eV at the valence-band top and 0.93 eV at the conduction-band bottom), under the conditions of growth that favour the defect most, with chemical potentials, counted from the elements at 0 K, of −6.85 eV for Al and −2.98 eV for In, in equilibrium with solid ZnO from the Materials Project, solid In₂O₃ from the Materials Project and solid ZnAl₂O₄ from the Materials Project. These energies put the crystal 22 meV per atom above its competing phases of other formulas, which is within the functional's error, so it is taken as level with them, which narrows the chemical potentials' range or fixes them.", "These further numbers aren't settled. At a charge of +1 the search for a trapped hole found one that is bound by 0.14 eV, but only 18% of it lies on its leading atom. The distortion that traps the hole costs 0.49 eV, so that its light would peak at 2.40 eV.", "The chemical potentials rest on energies at 0 K in r²SCAN, by our DFT code, of the elements, the host and any competing phases, each relaxed within its symmetry and searched for lower magnetic states in small cells. Those phases were picked from lists of known and predicted crystals by earlier calculations and learned potentials' estimates, so one may have been missed. Unmeasured cells that seem to be only the host with a little of the guest weren't counted.", "The formation energy depends only on the difference between the two chemical potentials, and other pairs may give the same."], "on HSE06": ["The defect's levels aren't settled, since the search for a trapped hole found, as its lowest, one that has at most a quarter of its orbital on any one atom, and whose depth this method can't give. What follows is what came out all the same, and none of it is settled.", "Our DFT code then relaxed the perfect cell and two of the defect's structures in HSE06, on the same lattice. The perfect cell's atoms moved by up to 0.01 Å, which gained 0.02 eV, and the defect's structures were given the same moves beforehand. The valence-band top and the gap of 3.06 eV are HSE06's by our DFT code for the crystal's own cell, whose atoms were relaxed likewise, but on a k-mesh and with its symmetry kept. That widened the gap by 0.03 eV.", "At each structure's end our DFT code searched for a lower electronic state, with the net spin free. The atoms were held in that search, so it can miss a state that is lower only once they have moved. For the states that count it found none more than 0.03 eV lower.", "As the Fermi level rises through the gap, the defect's charge goes from +2 to 0. (+2/0) lies 0.19 eV above the valence-band top and 2.87 eV below the conduction-band bottom. It takes more than one electron at once, and there the charge +1 lies at most 0.19 eV higher (which is what a free hole adds to the charge of 0), so the size of any negative U isn't known.", "Counting from the valence-band top, the study from r²SCAN's energies, in HSE06's gap of 3.03 eV on r²SCAN's structure, has no level in the gap.", "At a charge of 0, it has 6 O at 1.99 to 2.02 Å, where In had 6 O at 2.18 Å. At a charge of +2, it has 6 O at 1.83 to 2.04 Å, where In had 6 O at 2.18 Å, and lies 0.3 Å off the site, and one O atom has moved 0.8 Å towards the defect's site, and two O have formed a bond of 1.55 Å.", "The defect's own relaxation in HSE06 gained 0.06 eV at +2 and 0.02 eV at 0.", "That near the valence-band top, and at so high a charge, (+2/0) may not lie in the gap at all, given the error of the correction for the cell's size.", "This Al has no valence electron left to give once the defect's charge is 0, so at +2 the further holes are on the host's atoms."], "on DD-RSH-CAM": ["The defect's levels aren't settled, since the search for a trapped hole found, as its lowest, one that has at most a quarter of its orbital on any one atom, and whose depth this method can't give. What follows is what came out all the same, and none of it is settled.", "Our DFT code then relaxed the perfect cell and two of the defect's structures in DD-RSH-CAM, on the same lattice. The perfect cell's atoms moved by up to 0.02 Å, which gained 0.06 eV, and the defect's structures were given the same moves beforehand. The valence-band top and the gap of 4.49 eV are DD-RSH-CAM's by our DFT code for the crystal's own cell, whose atoms were relaxed likewise, but on a k-mesh and with its symmetry kept. That widened the gap by 0.06 eV. DD-RSH-CAM's share of exact exchange falls from 100% at short range to 24% at long range, which is the inverse of the crystal's electronic permittivity, and is half way between at 0.3 Å.", "At each structure's end our DFT code searched for a lower electronic state, with the net spin free. The atoms were held in that search, so it can miss a state that is lower only once they have moved. For the states that count it found none more than 0.03 eV lower.", "As the Fermi level rises through the gap, the defect's charge goes from +2 to 0. (+2/0) lies 1.41 eV above the valence-band top and 3.07 eV below the conduction-band bottom. It takes more than one electron at once, and there the charge +1 lies at most 1.41 eV higher (which is what a free hole adds to the charge of 0), so the size of any negative U isn't known.", "Counting from the valence-band top, the study from r²SCAN's energies, in HSE06's gap of 3.0 eV, has no level in the gap.", "At a charge of 0, it has 6 O at 1.98 to 2.02 Å, where In had 6 O at 2.18 Å. At a charge of +2, it has 6 O at 1.82 to 2.05 Å, where In had 6 O at 2.18 Å, and lies 0.3 Å off the site, and one O atom has moved 0.8 Å towards the defect's site, and two O have formed a bond of 1.51 Å.", "The defect's own relaxation in DD-RSH-CAM gained 0.12 eV at +2 and 0.02 eV at 0.", "This Al has no valence electron left to give once the defect's charge is 0, so at +2 the further holes are on the host's atoms."]}, "run_times": ["HSE06 single point, with a search for lower states, in our DFT code (63 atoms): 171 s on 8 vCPUs (AMD EPYC).", "HSE06 relaxation, with a search for lower states, in our DFT code (63 atoms): 124 s on 8 vCPUs (AMD EPYC).", "HSE06 band edges of the host in our DFT code (7 atoms): 11 s on 16 vCPUs (AMD EPYC).", "HSE06 relaxation of the host's own cell in our DFT code (7 atoms): 36 s on 8 vCPUs (AMD EPYC).", "HSE06 band edges of the host in our DFT code (7 atoms): 19 s on 8 vCPUs (AMD EPYC).", "HSE06 relaxation, with a search for lower states, in our DFT code, 2 runs (63 atoms): 18 to 21 s each on one H200.", "DD-RSH-CAM single point, with a search for lower states, in our DFT code (63 atoms): 296 s on 8 vCPUs (AMD EPYC).", "DD-RSH-CAM relaxation, with a search for lower states, in our DFT code (63 atoms): 214 s on 8 vCPUs (AMD EPYC).", "DD-RSH-CAM band edges of the host in our DFT code (7 atoms): 19 s on 16 vCPUs (AMD EPYC).", "DD-RSH-CAM relaxation of the host's own cell in our DFT code (7 atoms): 60 s on 8 vCPUs (AMD EPYC).", "DD-RSH-CAM band edges of the host in our DFT code (7 atoms): 63 s on 8 vCPUs (Intel Xeon).", "DD-RSH-CAM relaxation, with a search for lower states, in our DFT code, 2 runs (63 atoms): 22 to 35 s each on one H200."]}